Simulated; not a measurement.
{"formula": "Y2Ir3CuSi4", "space_group": "P-4m2", "property": "optical response and colour of a metal", "method": {"name": "r²SCAN", "program": "dft", "known_error": "In our tests on 21 metals, its reflectance near 633 nm missed the measured one by 4 percentage points in the median, but by 19 to 28 in copper, TiN and AuAl₂, and in an earlier test by 38 in VN."}, "notes": ["The spectrum is that of independent particles, without local fields or spin–orbit coupling. The free electrons' damping isn't calculated, but taken as 0.1 eV. The transitions between bands are smeared by 0.1 eV, and their lifetimes, which would smooth peaks and dips, are left out.", "A reflectance is a flat surface's at normal incidence, and the colour is that of its mirror reflection in daylight. They and ε are means over polarisations. The film is free-standing and has that mean ε, and the sunlight is AM1.5G. The sphere is far smaller than the wavelength, and a value for a range is a mean over photon energy.", "The lowest plasmon is taken as the first energy at which ε₁ rises through zero with an ε₂ under 2, or under 5 if that zero is sharp. The strongest peak of energy loss can lie far higher. Over 8 eV ε₁ often grazes zero, so the plasmon can be many eV wide, and another zero could have counted. Its energy hasn't been tested against measurement."], "structure": {"cell": {"a": 4.087, "c": 9.879}, "sites": [["Y", "2g", 0, 0.5, 0.253], ["Ir", "1a", 0, 0, 0], ["Ir", "2g", 0, 0.5, 0.6286], ["Cu", "1b", 0.5, 0.5, 0], ["Si", "1c", 0.5, 0.5, 0.5], ["Si", "1d", 0, 0, 0.5], ["Si", "2g", 0, 0.5, 0.868]], "relaxed_in": "r²SCAN", "starting_structure": "a calculated one from the Alexandria database"}, "values": {"unscreened_plasma_energy_of_free_electrons_eV": 4.37, "least_unscreened_plasma_energy_over_polarisations_eV": 2.63, "polarisation_of_plasmon_and_onset": "across c", "lowest_plasmon_eV": 18.92, "interband_onset_eV": null, "reflectance_percent": {"450 nm": 40, "550 nm": 52, "633 nm": 62, "650 nm": 65}, "permittivity_at_633_nm": {"ε1": -8.1, "ε2": 11}, "interband_ε2": {"0.5 eV": 67, "0.75 eV": 65, "1 eV": 43, "1.25 eV": 30, "1.5 eV": 24, "2 eV": 10, "3 eV": 7.3, "5 eV": 8.2}, "plasmonic_quality_−ε1/ε2_at_633_nm": 0.74, "colour_CIELAB": {"L*": 78, "a*": 1, "b*": 14, "C*": 14}, "sunlight_absorbed_by_an_opaque_piece_percent": 38, "daylight_through_a_10_nm_film_percent": 38, "width_of_hyperbolic_range_eV": 0.0, "absorption_of_a_small_sphere_in_water_um2_per_um3": {"400 to 700 nm": 26, "700 to 1350 nm": 4.7}, "mean_interband_ε2_from_800_to_2500_nm": 45}, "ground_state": {"method": "r²SCAN", "program": "dft", "energy_above_hull_meV_per_atom": 68, "magnetic_order": "none"}, "notes_on_the_results": {"notes": ["The free electrons' plasma energy is 4.37 eV (5.0 across c and 2.6 along c). The plasmon is given for light polarised across c, where the crystal conducts best. That polarisation's ε₁ first rises through zero at 2.65 eV, but with an ε₂ of 8.2 that is too damped to count as a plasmon. The lowest zero that is sharp, or has little loss, is the plasmon at 18.92 eV.", "Up to 8 eV, the mean ε₂ of the transitions between bands has a local peak of 9.6 at 4.3 eV. For light polarised across c, the ε₂ of the transitions between bands is already over 1 at 0.3 eV, the lowest energy that is looked at, so no onset is given. A clear window, in which it stays under 1 just above the plasmon, is looked for only where the plasmon lies under 5 eV.", "At 633 nm, by axis, ε is −5.8 + 9.4i across c and −13 + 14i along c. Depending on the polarisation, it reflects 58% across c and 70% along c, a contrast of 12 points.", "The absorption of a small sphere of it in water has no strong, clear peak between 0.5 and 5 eV. The sphere's plasmon needs ε₁ near −3.5 and a small ε₂.", "From 5.76 eV to 6.56 eV, ε₁ is negative for one polarisation and positive for another, and that is the widest of several such stretches. But to count as hyperbolic it has to be larger in size than ε₂ in both, and no such range is 0.05 eV wide. Within that stretch it comes nearest at 6.12 eV, where ε is 2.2 + 7.5i across c and −0.60 + 7.1i along c."]}, "run_times": {"this_property": ["r²SCAN single point with independent-particle optics (10 atoms, 384 k-points, 192-point k-mesh for the optics, 132 bands, k·p interpolation between the k-points): 96 s on 4 vCPUs (AMD EPYC)."]}}